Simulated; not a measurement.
{"material": "amorphous SiO₂/largely crystalline HfO₂ with an oxide layer of Gd", "family": "dipole layers between amorphous silica and largely crystalline hafnia", "design": {"dopant": "Gd", "codopant": null, "share": 50}, "added_cations_1e14_per_cm2": {"Gd": 7.26}, "method": "Learned potentials made this structure. NEP89 quenched the two films, and PET-MAD relaxed them, and then, with every mass set to 25 u, melted the middle of the stack at 5000 K, held it at 3200 K for 4.5 ps, cooled it to 1400 K in 9 ps and then to 100 K, and relaxed it. r²SCAN in VASP at 420 eV (PAW, Γ point, dipole correction) then relaxed it for up to 12 steps, towards 0.12 eV/Å. Atoms tagged 0 stayed where the potentials put them, and those tagged 2 moved as one body. A threshold shift is the vacuum step of a blank, which is the same stack with a layer of HfO₂, less this stack's. The learned potential is poor for open 4f shells, so it melted Y in place of Gd, and only the DFT relaxation tells the two apart. There Gd is trivalent, with its 4f electrons held in the core, so their levels are left out of the gap. Our DFT code has no PAW file of Eu, Gd or Yb with 4f in the core, so VASP calculated these cells. The undoped ones are our DFT code's.", "check_against_measurements": "This method missed its check: for six elements, differences between mean shifts were 0.32 V off, where 0.25 was allowed and predicting no change gives 0.44. That supports a large change's direction, and not its size. The other quantities are unchecked. Measured with Gd alone, in other stacks: about −0.35 V from a cap of unknown dose, though +0.11 V without the gate's silicon overlayer (Caraveo-Frescas et al., Applied Physics Letters, 2012).", "limits": "There is no silicon channel, gate metal or fixed charge, and the layer was put at the interface by hand. The potentials have no explicit long-range electrostatics. PET-MAD's energies favour large dipoles more than r²SCAN's do, so it probably exaggerates differences between layers. The slab's free faces can set its gap. The melt's height is fixed by an assumed volume for each oxide, which the added thickness mostly repeats.", "note": "This is one small glass. Its step scatters from glass to glass by 0.6 to 1.2 V, depending on the layer, so only the mean of many is a prediction. A state's shares are of its weight inside VASP's PAW spheres, and another division would give other shares.", "zero_of_the_shifts": "The blank only adds HfO₂ to HfO₂, which should shift nothing, yet its vacuum step lies 0.26 ± 0.05 V from that of the stack with no layer, for an unknown cause. So the zero of these shifts is unsure by about that much, and those from the blank were mostly more negative than the measured ones.", "threshold_shift_of_all_cells_V": {"mean": -0.396, "standard_error": 0.07, "cells": 127, "mean_from_the_stack_with_no_layer": -0.132}, "r2SCAN": {"vacuum_step_hafnia_less_silica_eV": -1.819, "slab_gap_eV": 3.837, "highest_filled_state_shares": {"Si": 0.0, "O": 0.89, "Hf": 0.03, "Gd": 0.08}, "lowest_empty_state_shares": {"Si": 0.0, "O": 0.16, "Hf": 0.83, "Gd": 0.01}, "threshold_shift_V": 0.415, "largest_force_left_eV_per_angstrom": 0.165, "dopants": {"Gd": {"effective_coordination_number": 4.8, "oxygen_bond_angstrom": 2.268, "share_of_its_oxygens_on_Si": 0.32, "share_of_its_oxygens_on_Hf": 0.71}}, "Si_O_Si_bridges": 43, "oxygens_on_one_Si": 11, "O_O_bonds": 0}, "structure_from_the_learned_potentials": {"cell_angstrom": [10.5, 10.5, 29.0], "elements": "Si O Si O O Si Si O Si O O O O Si O Si O O O O Si O Si O O Si Si Si O O O O Si O O Si O O O Si O O O Si O Si O O O O O O O Si Si O O O O O O O Si Si Si O Si O O Si O O O Hf O O O Hf Hf O Hf O O O O O O O O O O Hf O O O Hf O O O Hf O O O O O Hf O O O Hf O Hf O Hf Hf O Hf O O O O O Hf Hf O Hf Hf O O O Hf O Hf Hf O O Hf O O O Hf O Hf Hf O Gd O O Gd Gd Gd O O Gd O O O O Gd O Gd O O Gd", "tags": "00001100011011111111101000011110101011010100110101001100111000000000110012211121221212212221111111212211222122122122121112221111221221122122211111111111111111111111", "positions_angstrom": [[4.75, 7.036, 8.547], [2.42, 5.132, 5.801], [0.911, 1.338, 6.066], [9.968, 1.146, 5.297], [7.738, 0.637, 11.89], [7.25, 5.611, 9.209], [4.015, 5.354, 6.179], [6.361, 6.863, 8.757], [9.177, 10.267, 5.73], [10.236, 7.734, 9.72], [9.442, 7.354, 12.288], [8.077, 5.046, 7.9], [2.862, 1.041, 13.196], [3.587, 9.392, 9.747], [6.159, 4.611, 9.911], [9.02, 7.577, 10.765], [10.43, 1.578, 15.968], [1.004, 5.623, 13.014], [4.441, 0.176, 9.113], [2.069, 8.998, 9.198], [1.949, 4.777, 9.301], [4.184, 5.686, 7.788], [4.805, 4.242, 10.727], [8.884, 2.545, 8.012], [4.571, 6.675, 5.391], [6.017, 2.934, 6.154], [1.333, 4.062, 6.395], [6.397, 1.591, 11.52], [4.429, 5.051, 12.108], [9.371, 4.23, 12.265], [4.25, 7.832, 9.874], [9.097, 10.41, 7.37], [2.661, 8.969, 14.833], [2.568, 8.235, 5.41], [3.454, 9.732, 11.346], [8.727, 3.839, 7.039], [10.203, 10.326, 12.206], [6.634, 1.412, 9.881], [7.56, 3.459, 5.949], [0.492, 4.359, 12.121], [10.188, 4.301, 6.402], [5.406, 0.655, 12.535], [1.618, 2.688, 5.56], [0.97, 7.788, 8.763], [1.724, 6.334, 8.877], [9.0, 10.449, 11.148], [4.386, 8.223, 7.487], [0.68, 7.296, 15.959], [6.209, 0.022, 7.406], [9.57, 0.747, 9.806], [0.701, 8.116, 7.228], [10.209, 9.089, 5.21], [0.889, 4.463, 10.515], [3.941, 10.46, 12.688], [6.171, 10.5, 5.776], [0.667, 1.459, 7.666], [8.236, 6.23, 10.313], [7.606, 3.962, 14.415], [3.421, 4.432, 9.883], [5.818, 1.536, 5.315], [7.659, 10.104, 5.2], [1.819, 3.884, 7.916], [4.148, 8.184, 5.864], [5.887, 1.155, 8.516], [1.2, 8.951, 5.924], [4.926, 4.071, 5.762], [9.696, 1.158, 8.256], [5.078, 9.391, 5.275], [7.032, 2.983, 12.136], [8.304, 3.308, 13.062], [1.77, 10.483, 5.936], [5.759, 2.565, 7.725], [9.335, 9.18, 17.814], [4.378, 2.488, 23.376], [0.377, 9.492, 21.787], [10.125, 3.892, 19.383], [7.689, 2.537, 17.998], [3.316, 9.509, 19.744], [7.043, 7.738, 22.273], [6.751, 9.674, 18.383], [4.38, 5.987, 23.374], [3.234, 0.739, 23.797], [7.127, 0.467, 16.044], [5.676, 7.736, 23.745], [0.141, 6.88, 18.359], [0.379, 5.99, 21.787], [5.628, 9.491, 21.789], [2.424, 2.408, 17.98], [0.424, 4.238, 23.742], [8.153, 2.488, 21.984], [8.156, 5.988, 21.982], [10.467, 7.197, 13.934], [4.569, 8.088, 19.023], [7.728, 7.835, 20.036], [5.09, 3.114, 18.722], [6.692, 4.374, 18.427], [5.948, 6.923, 14.093], [2.132, 9.319, 18.156], [8.484, 4.238, 23.795], [8.457, 9.78, 19.497], [5.625, 2.489, 21.788], [3.236, 7.739, 23.796], [4.821, 2.672, 11.206], [7.428, 0.892, 20.184], [0.374, 2.487, 21.784], [9.629, 2.487, 23.372], [3.233, 4.239, 23.8], [9.88, 0.829, 19.212], [5.675, 4.237, 23.744], [9.632, 9.487, 23.375], [4.499, 0.566, 19.129], [9.628, 5.987, 23.372], [0.427, 0.739, 23.744], [1.942, 7.399, 17.496], [1.792, 4.238, 22.271], [2.906, 9.489, 21.985], [3.383, 2.338, 19.68], [5.628, 5.988, 21.788], [5.949, 4.75, 16.546], [5.577, 5.86, 19.148], [7.615, 4.188, 20.213], [8.486, 0.74, 23.799], [4.38, 9.488, 23.374], [7.042, 0.738, 22.274], [9.033, 6.102, 15.156], [7.049, 5.772, 15.215], [9.315, 7.462, 16.803], [2.362, 7.61, 20.186], [2.903, 2.489, 21.986], [2.906, 5.987, 21.985], [3.69, 6.047, 19.853], [5.676, 0.74, 23.746], [1.792, 0.738, 22.27], [6.442, 7.647, 18.44], [1.865, 8.061, 13.703], [8.154, 9.489, 21.991], [1.794, 7.738, 22.271], [2.844, 4.253, 20.247], [8.485, 7.736, 23.799], [0.426, 7.74, 23.743], [7.042, 4.238, 22.271], [3.01, 5.776, 17.983], [5.996, 1.126, 17.807], [8.946, 2.464, 19.876], [4.865, 1.842, 16.415], [0.577, 0.992, 13.773], [8.312, 9.021, 10.661], [7.054, 7.675, 16.444], [3.414, 3.138, 13.013], [3.8, 6.463, 13.718], [9.459, 5.832, 19.834], [9.082, 2.059, 13.721], [4.055, 9.362, 13.938], [3.861, 3.714, 16.715], [2.175, 0.731, 20.198], [3.526, 4.521, 14.701], [3.259, 7.845, 15.866], [1.777, 10.178, 15.4], [7.108, 9.201, 14.807], [1.236, 3.041, 12.735], [0.997, 0.681, 17.565], [8.043, 5.997, 18.006], [9.147, 8.648, 14.901], [8.435, 2.168, 15.81]]}, "structure_after_r2SCAN": {"cell_angstrom": [10.5, 10.5, 29.0], "elements": "Si O Si O O Si Si O Si O O O O Si O Si O O O O Si O Si O O Si Si Si O O O O Si O O Si O O O Si O O O Si O Si O O O O O O O Si Si O O O O O O O Si Si Si O Si O O Si O O O Hf O O O Hf Hf O Hf O O O O O O O O O O Hf O O O Hf O O O Hf O O O O O Hf O O O Hf O Hf O Hf Hf O Hf O O O O O Hf Hf O Hf Hf O O O Hf O Hf Hf O O Hf O O O Hf O Hf Hf O Gd O O Gd Gd Gd O O Gd O O O O Gd O Gd O O Gd", "tags": "00001100011011111111101000011110101011010100110101001100111000000000110012211121221212212221111111212211222122122122121112221111221221122122211111111111111111111111", "positions_angstrom": [[4.75, 7.036, 8.547], [2.42, 5.132, 5.801], [0.911, 1.338, 6.066], [9.968, 1.146, 5.297], [7.823, 0.595, 11.91], [7.277, 5.624, 9.188], [4.015, 5.354, 6.179], [6.361, 6.863, 8.757], [9.177, 10.267, 5.73], [10.213, 7.688, 9.676], [9.569, 7.297, 12.276], [8.077, 5.046, 7.9], [3.013, 1.028, 13.156], [3.601, 9.401, 9.726], [6.229, 4.558, 9.805], [9.056, 7.529, 10.782], [10.762, 1.638, 15.83], [1.275, 5.664, 12.919], [4.441, 0.201, 9.093], [2.062, 9.006, 9.226], [2.025, 4.79, 9.26], [4.184, 5.686, 7.788], [4.892, 4.211, 10.615], [8.884, 2.545, 8.012], [4.571, 6.675, 5.391], [6.017, 2.934, 6.154], [1.333, 4.062, 6.395], [6.535, 1.606, 11.459], [4.592, 5.051, 11.984], [9.592, 4.279, 12.197], [4.247, 7.831, 9.869], [9.097, 10.41, 7.37], [2.944, 8.987, 14.743], [2.568, 8.235, 5.41], [3.575, 9.746, 11.326], [8.727, 3.839, 7.039], [10.306, 10.242, 12.146], [6.729, 1.33, 9.84], [7.56, 3.459, 5.949], [0.71, 4.381, 12.084], [10.188, 4.301, 6.402], [5.527, 0.762, 12.51], [1.618, 2.688, 5.56], [0.97, 7.788, 8.763], [1.772, 6.355, 8.875], [9.068, 10.402, 11.136], [4.386, 8.223, 7.487], [1.051, 7.225, 15.813], [6.209, 0.022, 7.406], [9.592, 0.722, 9.801], [0.701, 8.116, 7.228], [10.209, 9.089, 5.21], [1.01, 4.451, 10.481], [4.116, 10.482, 12.634], [6.171, 10.5, 5.776], [0.667, 1.459, 7.666], [8.221, 6.218, 10.342], [7.842, 4.038, 14.25], [3.494, 4.388, 9.82], [5.818, 1.536, 5.315], [7.659, 10.104, 5.2], [1.819, 3.884, 7.916], [4.148, 8.184, 5.864], [5.887, 1.155, 8.516], [1.2, 8.951, 5.924], [4.926, 4.071, 5.762], [9.696, 1.158, 8.256], [5.078, 9.391, 5.275], [7.25, 2.999, 11.978], [8.508, 3.336, 12.919], [1.77, 10.483, 5.936], [5.759, 2.565, 7.725], [9.718, 9.148, 17.708], [4.942, 2.526, 23.222], [0.942, 9.53, 21.634], [10.583, 3.871, 19.169], [8.11, 2.581, 17.916], [3.752, 9.545, 19.568], [7.608, 7.776, 22.12], [7.172, 9.708, 18.274], [4.945, 6.025, 23.221], [3.799, 0.777, 23.644], [7.567, 0.506, 15.959], [6.241, 7.775, 23.592], [0.571, 6.928, 18.218], [0.944, 6.028, 21.634], [6.193, 9.529, 21.636], [2.879, 2.457, 17.855], [0.989, 4.276, 23.589], [8.718, 2.526, 21.831], [8.721, 6.027, 21.829], [10.772, 7.234, 13.814], [5.028, 8.118, 18.913], [8.156, 7.873, 19.916], [5.56, 3.146, 18.63], [7.134, 4.424, 18.315], [6.259, 6.958, 13.94], [2.567, 9.329, 18.011], [9.049, 4.277, 23.642], [8.878, 9.799, 19.363], [6.19, 2.528, 21.635], [3.8, 7.777, 23.643], [4.972, 2.658, 11.118], [7.891, 0.929, 20.054], [0.939, 2.525, 21.631], [10.194, 2.525, 23.218], [3.798, 4.277, 23.647], [10.301, 0.827, 19.092], [6.24, 4.276, 23.591], [10.197, 9.526, 23.222], [4.932, 0.599, 18.966], [10.193, 6.025, 23.219], [0.992, 0.778, 23.591], [2.331, 7.418, 17.346], [2.357, 4.277, 22.118], [3.47, 9.528, 21.832], [3.846, 2.378, 19.534], [6.193, 6.026, 21.634], [6.398, 4.806, 16.451], [6.017, 5.898, 18.999], [8.105, 4.228, 20.074], [9.051, 0.778, 23.646], [4.944, 9.527, 23.221], [7.607, 0.777, 22.12], [9.355, 6.143, 15.026], [7.379, 5.853, 15.062], [9.718, 7.457, 16.679], [2.83, 7.658, 20.056], [3.468, 2.528, 21.833], [3.471, 6.026, 21.832], [4.149, 6.113, 19.7], [6.24, 0.778, 23.593], [2.357, 0.776, 22.117], [6.89, 7.691, 18.303], [2.125, 8.144, 13.584], [8.719, 9.527, 21.838], [2.359, 7.777, 22.118], [3.323, 4.299, 20.099], [9.05, 7.774, 23.646], [0.991, 7.778, 23.59], [7.606, 4.277, 22.118], [3.443, 5.843, 17.854], [6.432, 1.17, 17.692], [9.381, 2.483, 19.705], [5.33, 1.916, 16.306], [0.772, 0.948, 13.673], [8.342, 8.975, 10.712], [7.442, 7.721, 16.292], [3.649, 3.136, 12.998], [4.096, 6.533, 13.556], [9.944, 5.829, 19.701], [9.279, 2.07, 13.568], [4.321, 9.394, 13.861], [4.287, 3.818, 16.618], [2.658, 0.766, 20.057], [3.851, 4.607, 14.616], [3.587, 7.85, 15.728], [2.075, 10.172, 15.368], [7.545, 9.306, 14.614], [1.448, 3.073, 12.73], [1.412, 0.739, 17.429], [8.473, 6.05, 17.887], [9.585, 8.712, 14.824], [8.771, 2.314, 15.704]]}, "run_times": ["melt and quench of 2 cells with the learned potential PET-MAD, 64 runs (164 atoms): 2,354 to 4,982 s each on 4 vCPUs (AMD EPYC, Intel Xeon).", "r²SCAN relaxation in VASP, 128 runs (164 atoms): 1,077 to 14,718 s each on 16 vCPUs (AMD EPYC, Intel Xeon).", "HSE06 single point in VASP, 4 runs (164 atoms): 1,086 to 1,858 s each on 16 vCPUs (AMD EPYC)."]}